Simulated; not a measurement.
{"formula": "Rb2NaHoF6", "space_group": "I4/m", "property": "band gap", "method": {"name": "HSE06, without phonons or spin–orbit coupling", "program": "our DFT code"}, "notes": ["Real 4f levels can lie within the gap, and absorb light below it.", "Coordinates of k are in the reciprocal axes of the conventional cell.", "The remaining notes are on the crystal's structure and ground state.", "Ho is calculated as trivalent, with its 4f electrons held in the core, so their moment and levels are left out. Its PAW file is pslibrary's, regenerated with an added f projector that was set by agreement with VASP."], "values": {"band_gap_eV": 8.89, "gap_type": "direct", "valence_top_at": "Γ", "conduction_bottom_at": "Γ", "least_direct_gap_eV": 8.89}, "structure": {"cell": {"a": 6.21, "c": 8.842}, "sites": [["Rb", "4d", 0, 0.5, 0.25], ["Na", "2a", 0, 0, 0], ["Ho", "2b", 0, 0, 0.5], ["F", "4e", 0, 0, 0.2569], ["F", "8h", 0.2311, 0.2824, 0]], "relaxed_in": "r²SCAN", "starting_structure": "a calculated one from the Materials Project"}, "ground_state": {"method": "r²SCAN", "program": "our DFT code", "energy_above_hull_meV_per_atom": 0, "band_gap_eV": 7.63, "magnetic_order_without_4f_moments": "none"}, "notes_on_the_results": {"notes": ["The valence bands are as high at the zone-boundary point k = (0, 0, 1), to within 0.01 eV."], "on_the_method": {"known_error": "In our tests on 19 halides to which it gave over 6 eV, HSE06 was 2 eV narrower than the measured gap on average."}}, "run_times": {"this_property": ["Our DFT code, HSE06 single point with band energies (10 atoms, 3×3×3 k-mesh, bands at 6 k-points): 31 s on 16 vCPUs (AMD EPYC)."]}}